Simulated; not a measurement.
{"what": "the N 1s, Si 2p and O 1s XPS lines at a defect", "defect": "a dangling bond on Si, backed by two O and one Si", "passivant": "NH₂", "place": "1.4 Å into the amorphous SiO₂ from interface 1, Si(110) under SiO₂", "stack": "SiO₂ on Si(110)", "series": ["XPS lines: one dangling bond's passivants (at H123, a dangling bond on Si, backed by two O and one Si) in a stack of SiO₂ on Si(110), by the passivant"], "model": "The clean cell has 231 atoms and is 10.9 × 11.5 Å in the plane. It repeats 19 Å of Si and 12 Å of amorphous SiO₂, with no vacuum. In the plane the Si has r²SCAN's lattice constant (a = 5.444 Å). The film is one small, fully bonded network of about 2.3 g/cm³, which stands in for the glass. The channel's atoms with one, two and three bonds to O number 10, 1 and 0 at interface 1, and 10, 0 and 0 at interface 2. The cell is one of 48 networks that were annealed by switching bonds under a model of springs, with six H atoms on chosen sorts of site. The learned potential PET-MAD relaxed the lowest, and r²SCAN chose among eight for a low energy, a clean gap, a small field in the channel and a usual density. The cell was aged until 47 anneals and pushes with PET-MAD proposed nothing that r²SCAN put 0.01 eV lower. r²SCAN then relaxed its atoms and its period. A real interface has many local structures, and this is only one.", "method": "XPS binding energies by ΔSCF in VASP 6.6.1, with plane waves to 420 eV and PAW potentials, in the screened hybrid HSE06, the meta-GGA r²SCAN and the GGA PBEsol, each self-consistent. A binding energy is the total energy with one core electron taken from one atom, less the ground state's, with the atoms held. The valence electrons relax about the hole. The hole is spherical and has no spin, and the other core electrons are frozen, so there are no multiplets, spin–orbit splittings, satellites or widths. The structures were relaxed beforehand in our DFT code's HSE06. The runs have the one k-point (¼, ¼, ¼). The electron leaves the cell, and the hole's periodic images are removed by this study's own solution of Komsa and Pasquarello's model, with the layers' calculated optical permittivities. That leaves a lone hole at its nearest interface, with the thick layer on each side going on for ever, and with any layer of under 8.5 Å between them as it is. No layer has free carriers. The defect has the lowest form that a search found near its site, from starts that were built by rule or proposed by learned potentials. It's named as it was built, and its bonds show what it became. Only a few of the added and near atoms have a hole. Most near ones were picked for a bond to an added atom or for the largest change of their potential in our DFT code, so they aren't typical. Each charge has the spin that a search for lower electronic states found in our DFT code, and keeps it with the hole. Of the charges that stayed at the defect, those given are up to three that HSE06 has lowest as the Fermi level crosses the gap of Si, with the one at its top, and the neutral one of a bare O vacancy. None under −4 was tried, and those over +4 only for some impurities and added protons. The defect's own images are removed by that model too, with static permittivities, and its cell is lined up with the clean stack at the far atoms. The PAW files are H, N, O and Si_GW. VASP's warning from BRMIX comes once, as a charged cell's run starts from neutral atoms' densities, and is harmless there. Where mixing didn't settle, a run went on by direct minimisation, and any error from FEXCP is that first try's.", "known_errors": "Against measurements, this study's HSE06 values (r²SCAN's at metals) were off on average by 0.32 eV (28.4%) in 55 shifts of atoms at interfaces or defects (with the right sign in 50 of the 51 of 0.3 eV or more), 0.33 eV (12.1%) in 16 shifts between layers (with the right sign in 16 of the 16 of 0.3 eV or more) and 0.42 eV (42% of a typical shift of 1 eV) in 38 lines counted from another element's or from a metal's Fermi level. Our marks are 25% with nine right signs in ten for each of the first two groups, and 0.5 eV for the third. By those, the first misses. Without GeO₂'s values, whose miss led us to change Ge's PAW file, the first group was 0.29 eV (26.6%) off, and the first misses. 49 more measured values have no calculated one. A measured peak's assignment to a bonding is itself often inferred, and some were measured on another shell, as Ga's and Ge's 3d. Of the shifts in the first two groups, Si's 36 were 0.20 eV (10.8%) off; O's 12 were 0.50 eV (32.1%) off. As a test of the frozen core, HSE06's shifts between gas molecules were set against all-electron ΔSCF in PySCF: N 1s was, on average over 5 shifts, 0.07 eV (2%) off; Si 2p was, on average over 5 shifts, 0.26 eV (12%) too large; O 1s was, on average over 15 shifts, 0.02 eV (1%) off. In r²SCAN, a cell of twice the area moved six shifts in three clean stacks by up to 0.04 eV (4% of a shift of 1 eV), and a 4 × 4 mesh of k-points by up to 0.01. A shift between two layers includes this model's interface dipole. Its error can only be judged from the band offsets, which have the functional's own error too. In our DFT code's HSE06 its barrier for holes from Si into amorphous SiO₂, as a mean over its interfaces, is 0.91 eV (20%) under the median of 4 laboratories' measurements. Over this study's defects the size checks average 0.02, 0.03 and 0.07 eV at charges 0, ±1 and ±2 (about 9, 3 and 6% of the initial-state changes), though far-reaching forms have none. At ±3 and ±4, where few have one, the correction for the defect's images averages 0.4 eV (25%). No higher charge has one, so those are the least sure. ", "conventions": "A shift is positive where the binding energy is higher, and counts from a layer's mean line in the clean stack: Si 2p from that of the Si and O 1s from that of the amorphous SiO₂. A mean line is that of the layer's regular inner atoms, with their mean initial state and the mean screening of up to three of them. A shift's initial-state part is that of the core's Kohn–Sham level in the ground state, and its final-state part is the rest, which comes from how the hole is screened. Each binding energy is calculated as a difference from the same line in a gas, and put on an absolute scale by the measured N 1s at 405.56 eV in NH₃ (as given in Huang, J. Chem. Theory Comput., 20, 7990, 2024), Si 2p at 107.3 eV in SiH₄ (as given in Ozaki, arXiv:1607.05544, 2016) and O 1s at 539.9 eV in H₂O (as given in Huang, J. Chem. Theory Comput., 20, 7990, 2024). A shift uses no measured value. The valence edge of Si is its bulk's, at the layer's middle in the clean stack, in each functional's own bands, and a crystal's includes spin–orbit coupling. Its distance from this cell's last filled level is our DFT code's, with r²SCAN's for PBEsol. A measurement from the Fermi level is higher by that level's height over the edge. An IAO charge is an atom's charge in our DFT code's intrinsic atomic orbitals, in HSE06, without the hole. Atoms keep their numbers in the clean stack. A depth counts from the plane that divides two layers, which an interface's own atoms can lie on either side of. Both interfaces are Si(110) under SiO₂. Added atoms follow the last. A change is an atom's binding energy with the defect, less its own in the clean stack. Places in Å count from the defect's centre, with z across the layers.", "mean_lines_of_the_clean_stack": [{"line": "Si 2p", "layer": "Si", "inner_atoms": 72, "of_which_a_hole_counts_in_the_mean": 1, "shift_eV": "the zero", "Si 2p binding energy from the valence edge of Si, eV": {"HSE06": 99.14, "r²SCAN": 99.28, "PBEsol": 99.59}, "standard_deviation_of_their_initial_state_shifts_in_PBEsol_eV": 0.04, "slope_of_the_layer's_initial_state_shifts_along_z_in_PBEsol_eV_per_nm": 0.02, "part of the line that is screening by the other layers, in the continuum model, eV": 0.02}, {"line": "Si 2p", "layer": "amorphous SiO₂", "inner_atoms": 17, "of_which_a_hole_counts_in_the_mean": 3, "shift_eV": {"HSE06": 3.9, "r²SCAN": 4.02, "PBEsol": 3.65}, "Si 2p binding energy from the valence edge of Si, eV": {"HSE06": 103.04, "r²SCAN": 103.3, "PBEsol": 103.24}, "standard_deviation_of_their_initial_state_shifts_in_PBEsol_eV": 0.13, "slope_of_the_layer's_initial_state_shifts_along_z_in_PBEsol_eV_per_nm": 0.04, "part of the line that is screening by the other layers, in the continuum model, eV": -0.26}, {"line": "O 1s", "layer": "amorphous SiO₂", "inner_atoms": 34, "of_which_a_hole_counts_in_the_mean": 3, "shift_eV": "the zero", "O 1s binding energy from the valence edge of Si, eV": {"HSE06": 532.06, "r²SCAN": 532.38, "PBEsol": 532.55}, "standard_deviation_of_their_initial_state_shifts_in_PBEsol_eV": 0.11, "slope_of_the_layer's_initial_state_shifts_along_z_in_PBEsol_eV_per_nm": 0.04, "part of the line that is screening by the other layers, in the continuum model, eV": -0.22}], "the_same_atoms_in_the_clean_stack": [{"atom": "Si122", "place": "1.4 Å into the amorphous SiO₂ from interface 1", "bonds_angstrom": {"H123": 1.473, "O228": 1.619, "O189": 1.627, "Si113": 2.337}, "iao_charge": 1.2, "Si 2p shift, eV": {"HSE06": 1.9, "r²SCAN": 1.99, "PBEsol": 1.74}, "parts_of_PBEsol's_shift_eV": {"initial_state": 0.55, "final_state": 1.19}}, {"atom": "O193", "place": "0.4 Å into the amorphous SiO₂ from interface 1", "bonds_angstrom": {"Si155": 1.612, "Si118": 1.653}, "bond_angles_degrees": [151], "iao_charge": -0.91, "O 1s shift, eV": {"HSE06": -0.86, "r²SCAN": -0.86, "PBEsol": -0.88}, "parts_of_PBEsol's_shift_eV": {"initial_state": 0.13, "final_state": -1.01}}], "with_the_defect": [{"charge": "0", "net_spin_moment_mu_B": 0, "Fermi levels at which our DFT code's HSE06 has it lowest of the charges that stayed at the defect, in eV over the valence edge of Si where that layer comes nearest, in a gap of 1.13 eV": [0.0, 1.13], "place": "1.7 Å into the amorphous SiO₂ from interface 1", "new_bonds_angstrom": {"Si122–N232": 1.7, "N232–H233": 1.01, "N232–H234": 1.01}, "atoms_with_a_hole": [{"atom": "N232", "which": "added", "place": "2.0 Å into the amorphous SiO₂ from interface 1", "bonds_angstrom": {"H233": 1.009, "H234": 1.012, "Si122": 1.703}, "bond_angles_degrees": [109, 112, 113], "iao_charge": -0.94, "N 1s binding energy from the valence edge of Si, eV": {"HSE06": 397.41, "r²SCAN": 397.7, "PBEsol": 397.88}}, {"atom": "Si122", "which": "bonded to the added N", "place": "1.3 Å into the amorphous SiO₂ from interface 1", "bonds_angstrom": {"O228": 1.613, "O189": 1.62, "N232": 1.703, "Si113": 2.327}, "iao_charge": 1.45, "Si 2p shift, eV": {"HSE06": 2.02, "r²SCAN": 2.11, "PBEsol": 1.85}, "parts_of_PBEsol's_shift_eV": {"initial_state": 0.59, "final_state": 1.26}, "change_eV": {"HSE06": 0.11, "r²SCAN": 0.12, "PBEsol": 0.11}, "parts_of_PBEsol's_change_eV": {"initial_state": 0.04, "final_state": 0.07}}, {"atom": "O193", "which": "2.9 Å from the defect's centre", "place": "0.4 Å into the amorphous SiO₂ from interface 1", "bonds_angstrom": {"Si155": 1.616, "Si118": 1.661}, "bond_angles_degrees": [155], "iao_charge": -0.91, "O 1s shift, eV": {"HSE06": -0.73, "r²SCAN": -0.73, "PBEsol": -0.74}, "parts_of_PBEsol's_shift_eV": {"initial_state": 0.31, "final_state": -1.05}, "change_eV": {"HSE06": 0.13, "r²SCAN": 0.13, "PBEsol": 0.14}, "parts_of_PBEsol's_change_eV": {"initial_state": 0.18, "final_state": -0.04}}], "near_atoms_angstrom": {"N232": [-0.12, -0.01, 0.29], "H233": [-0.62, 0.85, 0.09], "H234": [-0.7, -0.8, 0.01], "Si122": [1.44, -0.04, -0.39], "O228": [2.18, 1.31, 0.08], "O189": [2.17, -1.4, 0.1], "Si113": [0.92, 0.02, -2.66], "O193": [-1.27, 2.22, -1.33], "O202": [-0.61, -1.88, 2.23], "O205": [-1.15, -2.44, -1.51], "Si130": [-1.64, -0.69, 2.63], "O175": [-2.77, -0.74, 1.44], "O163": [-1.37, 0.91, 2.84], "Si118": [-0.36, 2.03, -2.71], "Si117": [-0.26, -2.01, -2.85], "O207": [-3.11, 1.74, 0.42], "Si142": [-3.67, 0.22, 0.48], "Si155": [-2.39, 2.92, -0.4], "O176": [-3.71, -0.3, -1.05], "Si154": [2.88, 2.71, -0.31], "Si157": [3.02, -2.65, -0.45], "O166": [-1.56, -3.81, 0.63], "O177": [-1.73, 3.93, 0.67]}, "PBEsol's initial-state changes of the near atoms' lines, with no hole, eV": {"Si122 2p": 0.04, "O228 1s": 0.03, "O189 1s": 0.02, "Si113 2p": 0.0, "O193 1s": 0.18, "O202 1s": -0.15, "O205 1s": 0.17, "Si130 2p": 0.03, "O175 1s": 0.03, "O163 1s": -0.11, "Si118 2p": 0.07, "Si117 2p": 0.06, "O207 1s": 0.11, "Si142 2p": 0.07, "Si155 2p": 0.1, "O176 1s": 0.07, "Si154 2p": 0.02, "Si157 2p": 0.01, "O166 1s": 0.03, "O177 1s": 0.06}}], "agreement_of_the_functionals_on_the_changes": {"margin": 0.1, "all methods": {"on_each_atom's_sign": {"agree": 2, "disagree": 0}, "on_each_pair's_order": {"agree": 0, "disagree": 0, "too_close_to_tell": 1}}, "r²SCAN against HSE06": {"on_each_atom's_sign": {"agree": 2, "disagree": 0}, "on_each_pair's_order": {"agree": 0, "disagree": 0, "too_close_to_tell": 1}, "mean_difference": 0.005, "mean_absolute_difference_as_percent_of_the_mean_size": 4.2, "mean_absolute_difference_in_changes_between_atoms_as_percent_of_their_mean_size": null}, "PBEsol against HSE06": {"on_each_atom's_sign": {"agree": 2, "disagree": 0}, "on_each_pair's_order": {"agree": 0, "disagree": 0, "too_close_to_tell": 1}, "mean_difference": 0.005, "mean_absolute_difference_as_percent_of_the_mean_size": 4.2, "mean_absolute_difference_in_changes_between_atoms_as_percent_of_their_mean_size": null}}, "median minutes for one hole on 32 CPUs, with each functional starting from the last one's orbitals": {"PBEsol": 3.1, "r²SCAN": 3.9, "HSE06": 12.8}, "run_times": ["single points of the ground state in VASP, in PBEsol, then r²SCAN, then HSE06, 2 runs (231 to 233 atoms): 1,345 to 1,434 s each on 32 vCPUs (AMD EPYC).", "single points with a core hole in VASP, in PBEsol, then r²SCAN, then HSE06, 12 runs (231 to 233 atoms): 803 to 1,592 s each on 32 vCPUs (AMD EPYC, Intel Xeon)."]}